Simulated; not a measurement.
{"reaction": "[InCl₃(H₂O)₃] + Cl⁻ ⇌ [InCl₄(H₂O)₂]⁻ + H₂O", "what": "Binding of Cl⁻, to give In(III) with 4 × chloride, at a net charge of −1", "ligand": {"name": "chloride", "as_a_neutral_molecule": "HCl", "SMILES_without_its_movable_protons,_and_with_its_donors_numbered": "[Cl-:1]"}, "about": "An equilibrium in water at 25 °C and infinite dilution, of the sort that decides what wet etches, cleans and polishes dissolve and keep in solution. A complex here has one central atom, and is given in its lowest form found, with whatever number of bound waters that has. Ions and ligands are crossed to fill series, so many of these species would really precipitate, polymerise or react further, or form too slowly to be seen, and none of that is considered.", "series": ["Binding of Cl⁻, to give M(III) with 4 × chloride, at a net charge of −1", "Binding of L, with a charge of −1, to give In(III) with 4 × L, at a net charge of −1", "Binding of Cl⁻, to give In(III) with n × chloride, at a net charge of +3 − n"], "method": {"solvent": "There are two models of the water, both inside a continuum. The fuller one gives each solute 12 explicit outer waters, beyond any that are bound to its centre. The other has no outer waters. The continuum has no hydrogen bonds, and hydrates small or highly charged ions too weakly, so without outer waters a reaction that neutralises charge is often too favourable by many powers of ten.", "structures": "The learned potential OrbMol-v2, with a cheap continuum and corrections from DFT, searched the number of bound waters, the donors, the protons' places, the shape and the conformation. The lowest forms were then relaxed in B3LYP-D4 by PySCF, in C-PCM water with SMD's radii, with def2-SVP on H to F, def2-TZVP on heavier atoms (less the main groups' f functions), and diffuse functions on N, chalcogens and halogens. They were ranked by their free energy in ωB97M-V, the main method, less 8 kJ/mol for each bound water, which is our estimate of its gain from outer waters. The lowest was given outer waters, as were any close second and any likely form with one or two more bound waters, which may last only among outer ones. The lowest of those was then taken, by that method and the potential's vibrations, or by DFT's own where those were in doubt. It's used in every method. The model with no outer waters uses the form from which that cluster was begun, which needn't be its own lowest. Except under its clusters, a species is described below as it is with no outer waters.", "outer_waters": "The learned potential searched about 250 arrangements of the outer waters on that form, and B3LYP-D4 relaxed the whole of the likeliest cluster in which the solute keeps its protons and ligands. Its vibrations are from one-sided differences of DFT's forces, less the potential's estimate of their anharmonic error. A solute X has the chemical potential of X(H₂O)₁₂, less that of (H₂O)₁₂ at a twelfth of the liquid's concentration. One minimum so stands for the liquid's many arrangements. Bound waters may come off as it relaxes, which leaves more than 12 outer ones, and those further ones are subtracted at water's own chemical potential. The solute's conformation isn't searched again among the waters, so it may keep an inner hydrogen bond that they would really open. A free ligand, or an ion with only water's ligands, usually has the mean of two or three independent searches. Any CCSD(T) value with outer waters is ωB97M-V's, plus what CCSD(T) changes in the reaction without them, in which each proton is for this counted as H₃O⁺ less H₂O. There is none if a species has another form among the waters.", "free_energies": "All methods share the terms for nuclear motion: a rigid rotor with B3LYP-D4's unscaled harmonic vibrations, from differences of its forces, with Grimme's free-rotor entropy for modes under about 100 cm⁻¹. Small imaginary wavenumbers, which waters' nearly free turns often give, count as real. The terms include the spin's multiplicity and the symmetry number, which for a complex and its clusters is that of its donors on the nearest ideal polyhedron, halved if it's chiral and its ligand isn't. A linear complex has the whole molecule's, if that is larger. Other forms, conformers and orbital degeneracy aren't counted. Solutes are at 1 mol/L, and water is the pure liquid.", "energies": "Final energies are single points by PySCF, in the def2-TZVPD basis with density fitting, in SMD's continuum of water at 25 °C, with SMD18's radii for Br and I and at least 2 Å for each metal. Elements past Kr have def2's scalar-relativistic core potentials, and there is no other relativity, no spin–orbit coupling and no counterpoise correction. The second continuum is C-PCM, with 1.2 times the van der Waals radii (1.32 Å for H, and at least 2.4 Å for metals) and no surface tensions. The values in a vacuum are on the same structures. There most ions with two or more negative charges don't bind their last electrons, which only the basis holds in. CCSD(T) is a composite estimate of its basis limit in a vacuum, with ωB97M-V's solvation energy added: Hartree–Fock in quadruple zeta, MP2's correlation extrapolated from triple and quadruple zeta (both by PySCF), and Psi4's DLPNO-CCSD(T) less its local MP2 in triple zeta, with its normal cut-offs, but for a tight one on pairs and looser ones on triples. The bases are jun-cc-pV(n+d)Z for H, B to F and Al to Cl, cc-pwCVnZ for the d block, and aug-cc-pwCVnZ less its highest diffuse shell for the heavier p block, with core potentials from Cu on. The d block's outer cores and the heavier p block's d shells are correlated, and other cores are frozen. On 14 small reactions of ours, the local approximation was 0.014 eV (0.6% of their mean size) from canonical CCSD(T) on average, and at most 0.04 eV (3%), and bound every complex a little too weakly.", "water": "With outer waters, a water molecule's chemical potential is the step from (H₂O)₁₂ to (H₂O)₁₃, by the means of about 16 searches of each. Without them, it's that of one molecule in the continuum, at 55.34 mol/L.", "properties": "Charges, spins and Wiberg's bond orders are of ωB97M-V's orbitals in SMD, in intrinsic atomic orbitals that are built on the free atoms' Hartree–Fock orbitals. The frontier levels are that calculation's too, where the lowest empty one is often a diffuse state, and the dipole is about the centre of mass.", "tests": "Of 464 species that were searched again with twice the starts, 13 came out over 14 kJ/mol lower with outer waters, which is 2.5 powers of ten in a constant, and 13 as much higher. The largest fall was 25 kJ/mol. Of 925 searches of outer waters on ions that had several, 1 ended over 25 kJ/mol above their middle one, or the lower of two. Such a stray is left out, but wouldn't be noticed in a complex with a ligand, which nearly always has only one. In 189 reactions with no outer waters, ωB97M-V/def2-QZVPPD was 2.9 kJ/mol from the main method on average (4.2% of their free energies' mean size). In 189 reactions with no outer waters, ωB97M-V by Psi4 was 0.9 kJ/mol from the main method on average (1.3% of their free energies' mean size).", "runs": "The runs below include those on rival forms, whose warnings needn't apply to the forms that are used."}, "results": [{"model": "with 12 outer waters", "equation": "[InCl₃(H₂O)₃] + Cl⁻ ⇌ [InCl₄(H₂O)₂]⁻ + H₂O", "known_error": "Against 553 binding constants that were measured, or follow from measured constants, ωB97M-V's values with 12 outer waters were 2.5 powers of ten off on average (50% of their mean size), with a mean error of +1.8. The other methods' average misses were: PBE0-D3(BJ) 3.3, r²SCAN-D4 2.9, CCSD(T) 2.5 (on 131). Between like-charged cases that differ only in the ion or the ligand, the 2741 changes were off by 67% of their measured mean size, and 92% of the 1754 of a power of ten or more had the right sign. Within one oxidation state, the 2708 changes were off by 67% of their measured mean size, and 92% of the 1736 of a power of ten or more had the right sign. The check of ωB97M-V, whose marks were 2 powers of ten, 50% and 85%, was missed. For the 270 with a ligand that we class, like this one, as binding by one donor, the mean error was +0.3, with a standard deviation of 1.9. For the 16 with this case's charges, the mean error was −0.1, with a standard deviation of 2.0. For the 17 with this ion, the mean error was +0.4, with a standard deviation of 2.4. For the 39 with this ligand, the mean error was −1.0, with a standard deviation of 2.0.", "scatter": "Independent searches of one solute's outer waters scatter by about 6 kJ/mol, which here is a standard deviation of about 1.5 in the value.", "log₁₀ K of binding": {"ωB97M-V": 1.6, "PBE0-D3(BJ)": 1.2, "r²SCAN-D4": 1.3, "CCSD(T)": 2.4}, "agreement": "The 4 methods agree in sign, and span 1.2, or 75% of ωB97M-V's value. They share the structures and the model of the water, whose errors aren't in that spread."}, {"model": "with no outer waters", "equation": "[InCl₃(H₂O)₃] + Cl⁻ ⇌ [InCl₄(H₂O)₂]⁻ + H₂O", "known_error": "Against 553 binding constants that were measured, or follow from measured constants, ωB97M-V's values with no outer waters were 9.3 powers of ten off on average (185% of their mean size), with a mean error of +9.3. The other methods' average misses were: PBE0-D3(BJ) 10.0, r²SCAN-D4 10.1, LC-ωPBE-D3(BJ) 10.4, CCSD(T) 9.1 (on 188). Between like-charged cases that differ only in the ion or the ligand, the 2741 changes were off by 121% of their measured mean size, and 93% of the 1754 of a power of ten or more had the right sign. Within one oxidation state, the 2708 changes were off by 120% of their measured mean size, and 93% of the 1736 of a power of ten or more had the right sign. The check of ωB97M-V, whose marks were 2 powers of ten, 50% and 85%, was missed. For the 270 with a ligand that we class, like this one, as binding by one donor, the mean error was +6.9, with a standard deviation of 5.1. For the 16 with this case's charges, the mean error was +8.7, with a standard deviation of 4.2. For the 17 with this ion, the mean error was +11.2, with a standard deviation of 5.1. For the 39 with this ligand, the mean error was +8.3, with a standard deviation of 4.2.", "log₁₀ K of binding": {"ωB97M-V": 8.0, "PBE0-D3(BJ)": 8.5, "r²SCAN-D4": 8.3, "LC-ωPBE-D3(BJ)": 8.3, "CCSD(T)": 8.8}, "agreement": "The 5 methods agree in sign, and span 0.8, or 10% of ωB97M-V's value. They share the structures and the model of the water, whose errors aren't in that spread.", "in_another_continuum": {"ωB97M-V in C-PCM": 7.0}}], "free_energy's_parts_kJ_per_mol": {"ωB97M-V energy in a vacuum": -167.8, "ωB97M-V SMD solvation": 132.2, "B3LYP-D4 nuclear motion, with spin and symmetry": -10.0, "total with no outer waters": -45.7, "ωB97M-V change to the model with outer waters": 36.5, "total with 12 outer waters": -9.2}, "species": [{"species": "[InCl₃(H₂O)₃]", "spin": "singlet", "coordination_number": 6, "shape": "distorted octahedral", "opposite_each_other": ["Cl and H₂O", "Cl and H₂O", "Cl and H₂O"], "bonds_to_the_centre": [{"donor": "Cl", "B3LYP-D4_lengths_Å": [2.459, 2.459, 2.46], "ωB97M-V_bond_orders": [0.65, 0.65, 0.65]}, {"donor": "H₂O", "B3LYP-D4_lengths_Å": [2.318, 2.32, 2.323], "ωB97M-V_bond_orders": [0.23, 0.23, 0.23]}], "ωB97M-V_charges_e": {"In": 1.23, "Cl, on average": -0.56, "H₂O, on average": 0.15}, "most_positive_proton": {"on": "O", "ωB97M-V_charge_e": 0.436, "B3LYP-D4_bond_length_Å": 0.973}, "ωB97M-V_levels_eV": {"highest filled": -10.292, "lowest empty": 0.079}, "ωB97M-V_dipole_D": 14.76, "ωB97M-V_SMD_solvation_energy_kJ_per_mol": -155.1, "CCSD_T1_diagnostic": 0.0111, "B3LYP-D4_zero_point_energy_kJ_per_mol": 202.4, "symmetry_number": 3, "searched": {"relaxations by the learned potential": 352, "constitutions ranked by DFT": 13, "forms that DFT began to relax": 12}, "other_forms": [{"form": "[InCl₃(H₂O)₂]", "spin": "singlet", "shape": "trigonal bipyramidal", "donors": {"Cl": 3, "H₂O": 2}, "free_energy_above_it_with_no_outer_waters_kJ_per_mol": {"ωB97M-V": 3.7, "PBE0-D3(BJ)": -2.4, "r²SCAN-D4": 6.1, "LC-ωPBE-D3(BJ)": -2.0}}, {"form": "[InCl₃(H₂O)]", "spin": "singlet", "shape": "tetrahedral", "donors": {"Cl": 3, "H₂O": 1}, "free_energy_above_it_with_no_outer_waters_kJ_per_mol": {"ωB97M-V": 13.6, "PBE0-D3(BJ)": 3.1, "r²SCAN-D4": 18.8, "LC-ωPBE-D3(BJ)": 4.3}}], "its_clusters_with_outer_waters": [{"hydrogen_bonds_given_to_the_outer_waters": 6, "hydrogen_bonds_taken_from_them": 6, "ωB97M-V_charge_on_them_e": 0.24, "B3LYP-D4_bonds_to_the_centre_Å": {"Cl": [2.496, 2.497, 2.519], "H₂O": [2.261, 2.268, 2.283]}, "ωB97M-V_chemical_potential_less_that_with_no_outer_waters_kJ_per_mol": -3.6}]}, {"species": "Cl⁻", "spin": "singlet", "ωB97M-V_most_negative_donor's_charge_e": -1.0, "ωB97M-V_levels_eV": {"highest filled": -8.9, "lowest empty": 2.17}, "ωB97M-V_dipole_D": 0.0, "ωB97M-V_SMD_solvation_energy_kJ_per_mol": -269.7, "CCSD_T1_diagnostic": 0.0066, "B3LYP-D4_zero_point_energy_kJ_per_mol": 0.0, "symmetry_number": 1, "its_clusters_with_outer_waters": [{"hydrogen_bonds_given_to_the_outer_waters": 0, "hydrogen_bonds_taken_from_them": 4, "ωB97M-V_charge_on_them_e": -0.25, "ωB97M-V_chemical_potential_less_that_with_no_outer_waters_kJ_per_mol": -32.2}, {"hydrogen_bonds_given_to_the_outer_waters": 0, "hydrogen_bonds_taken_from_them": 4, "ωB97M-V_charge_on_them_e": -0.27, "ωB97M-V_chemical_potential_less_that_with_no_outer_waters_kJ_per_mol": -30.5}, {"hydrogen_bonds_given_to_the_outer_waters": 0, "hydrogen_bonds_taken_from_them": 4, "ωB97M-V_charge_on_them_e": -0.26, "ωB97M-V_chemical_potential_less_that_with_no_outer_waters_kJ_per_mol": -31.9}]}, {"species": "[InCl₄(H₂O)₂]⁻", "spin": "singlet", "coordination_number": 6, "shape": "distorted octahedral", "opposite_each_other": ["Cl and Cl", "Cl and H₂O", "Cl and H₂O"], "bonds_to_the_centre": [{"donor": "Cl", "B3LYP-D4_lengths_Å": [2.485, 2.489, 2.496, 2.501], "ωB97M-V_bond_orders": [0.61, 0.6, 0.58, 0.58]}, {"donor": "H₂O", "B3LYP-D4_lengths_Å": [2.388, 2.397], "ωB97M-V_bond_orders": [0.2, 0.2]}], "ωB97M-V_charges_e": {"In": 1.1, "Cl, on average": -0.59, "H₂O, on average": 0.12}, "most_positive_proton": {"on": "O", "ωB97M-V_charge_e": 0.428, "B3LYP-D4_bond_length_Å": 0.972}, "ωB97M-V_levels_eV": {"highest filled": -9.952, "lowest empty": 0.178}, "ωB97M-V_dipole_D": 11.79, "ωB97M-V_SMD_solvation_energy_kJ_per_mol": -261.8, "CCSD_T1_diagnostic": 0.011, "B3LYP-D4_zero_point_energy_kJ_per_mol": 136.8, "symmetry_number": 2, "searched": {"relaxations by the learned potential": 352, "constitutions ranked by DFT": 9, "forms that DFT began to relax": 7}, "other_forms": [{"form": "[InCl₄]⁻", "spin": "singlet", "shape": "tetrahedral", "donors": {"Cl": 4}, "free_energy_above_it_with_no_outer_waters_kJ_per_mol": {"ωB97M-V": -12.0, "PBE0-D3(BJ)": -23.5, "r²SCAN-D4": -8.5, "LC-ωPBE-D3(BJ)": -23.3}}, {"form": "[InCl₄(H₂O)]⁻", "spin": "singlet", "shape": "trigonal bipyramidal", "donors": {"Cl": 4, "H₂O": 1}, "free_energy_above_it_with_no_outer_waters_kJ_per_mol": {"ωB97M-V": -2.1, "PBE0-D3(BJ)": -8.9, "r²SCAN-D4": -0.4, "LC-ωPBE-D3(BJ)": -7.7}}], "B3LYP-D4_harmonic_wavenumbers_cm⁻¹": "15 75 79 84 109 111 116 118 130 133 181 186 203 256 260 272 277 438 477 546 588 1564 1573 3730 3735 3809 3814", "B3LYP-D4_atoms_Å": "In 0.000 0.000 0.000; Cl -2.232 -1.073 -0.206; Cl -0.725 2.333 -0.507; Cl 1.355 -2.096 -0.166; Cl 0.136 0.247 2.473; O 2.169 0.999 -0.209; O 0.239 -0.079 -2.374; H 2.219 1.881 0.195; H 2.869 0.479 0.219; H 0.947 -0.689 -2.642; H 0.485 0.783 -2.750", "forms_compared_with_outer_waters": {"about": "Each is from its own search, and as DFT left it. Their free energies are by ωB97M-V and the learned potential's vibrations, and are unsure by about 10 kJ/mol. ", "forms": [{"form": "[InCl₄(H₂O)₂]⁻", "spin": "singlet", "shape": "octahedral", "donors": {"Cl": 4, "H₂O": 2}, "free_energy_kJ_per_mol": 0}, {"form": "[InCl₄(H₂O)]⁻", "spin": "singlet", "shape": "trigonal bipyramidal", "donors": {"Cl": 4, "H₂O": 1}, "free_energy_kJ_per_mol": 20}]}, "its_clusters_with_outer_waters": [{"hydrogen_bonds_given_to_the_outer_waters": 4, "hydrogen_bonds_taken_from_them": 8, "ωB97M-V_charge_on_them_e": 0.0, "B3LYP-D4_bonds_to_the_centre_Å": {"Cl": [2.491, 2.546, 2.551, 2.566], "H₂O": [2.23, 2.288]}, "ωB97M-V_chemical_potential_less_that_with_no_outer_waters_kJ_per_mol": -7.7}], "the_first_cluster's_B3LYP-D4_atoms_Å": "In 0.000 0.000 0.000; Cl -2.179 -1.078 -0.541; Cl -0.968 2.331 -0.370; Cl 1.106 -2.302 0.252; Cl -0.303 0.199 2.520; O 2.035 0.900 0.151; O 0.598 -0.005 -2.208; H 2.184 1.882 0.115; H 2.691 0.545 0.807; H 1.528 -0.327 -2.359; H 0.575 0.909 -2.625; O 0.584 2.468 -3.189; H 0.049 2.823 -2.455; H 1.510 2.753 -2.982; O 4.114 2.550 2.404; H 4.212 1.588 2.202; H 4.912 2.811 2.886; O 3.961 -0.088 1.774; H 3.434 -0.651 2.391; H 4.259 -0.688 1.049; O -0.779 -2.030 -3.520; H -0.351 -1.225 -3.149; H -1.457 -2.239 -2.857; O 2.250 -1.609 3.327; H 2.092 -2.310 2.672; H 1.457 -1.042 3.230; O 3.156 3.148 -2.519; H 3.683 2.339 -2.604; H 3.086 3.301 -1.546; O 1.571 -3.380 -2.817; H 0.719 -3.019 -3.159; H 1.462 -3.306 -1.850; O 3.045 -1.066 -2.737; H 3.433 -0.782 -3.578; H 2.630 -1.949 -2.913; O 0.580 4.461 1.514; H 0.856 3.909 2.286; H -0.018 3.875 1.009; O 4.291 -1.860 -0.332; H 3.430 -2.224 -0.053; H 4.070 -1.465 -1.204; O 2.790 3.506 0.178; H 2.025 3.979 0.589; H 3.400 3.311 0.925; O 1.524 2.756 3.476; H 2.451 2.654 3.163; H 1.066 1.942 3.192"}], "run_times": ["a search by a learned potential (OrbMol-v2, with a cheap continuum), with single points by B3LYP-D4 in C-PCM water in PySCF, 3 runs (3 to 13 atoms): 18 to 109 s each on 8 vCPUs (AMD EPYC).", "relaxation of the likeliest forms by B3LYP-D4 in C-PCM water, in PySCF, 4 runs (8 to 16 atoms): 170 to 454 s each on 8 vCPUs (AMD EPYC, Intel Xeon).", "a search by a learned potential (OrbMol-v2, with a cheap continuum), with single points and forces by B3LYP-D4 in C-PCM water in PySCF, 2 runs (14 to 16 atoms): 139 to 163 s each on 8 vCPUs (AMD EPYC).", "relaxation of the likeliest forms by B3LYP-D4 in C-PCM water, in PySCF (3 atoms): 17 s on 4 vCPUs (AMD EPYC).", "vibrations by B3LYP-D4 in C-PCM water, in PySCF, 5 runs (3 to 10 atoms): 5 to 283 s each on 4 vCPUs (AMD EPYC, Intel Xeon).", "def2-TZVPD single points in PySCF, in four functionals in SMD water, and in ωB97M-V also in C-PCM and a vacuum, 12 runs (1 to 13 atoms): 9 to 229 s each on 4 vCPUs (AMD EPYC, Intel Xeon).", "vibrations by B3LYP-D4 in C-PCM water, in PySCF, 2 runs (11 to 13 atoms): 115 to 200 s each on 16 vCPUs (AMD EPYC, Intel Xeon).", "a search for forms with more bound waters by a learned potential (OrbMol-v2, with a cheap continuum), with single points by B3LYP-D4 in C-PCM water in PySCF, 2 runs (14 to 16 atoms): 34 to 37 s each on 8 vCPUs (AMD EPYC).", "a search of outer waters by a learned potential (OrbMol-v2, with a cheap continuum), 6 runs (37 to 49 atoms): 419 to 741 s each on 32 vCPUs (AMD EPYC, Intel Xeon).", "relaxation with outer waters by B3LYP-D4 in C-PCM water, in PySCF, 6 runs (37 to 49 atoms): 310 to 886 s each on 16 vCPUs (AMD EPYC, Intel Xeon).", "vibrations with outer waters by B3LYP-D4 in C-PCM water, in PySCF, 7 runs (37 to 49 atoms): 642 to 1,755 s each on 32 vCPUs (AMD EPYC).", "def2-TZVPD single points in PySCF, in three functionals in SMD water, 3 runs (41 to 49 atoms): 803 to 1,125 s each on 16 vCPUs (AMD EPYC).", "single point by B3LYP-D4 in C-PCM water, in PySCF (1 atoms): 11 s on 4 vCPUs (AMD EPYC).", "def2-TZVPD single points in PySCF, in three functionals in SMD water, 3 runs (37 atoms): 535 to 639 s each on 8 vCPUs (AMD EPYC, Intel Xeon)."]}